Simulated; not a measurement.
{"formula": "BaRhZn", "space_group": "P4/nmm", "property": "Bader charges", "method": {"name": "r²SCAN, with Bader's analysis of the density", "program": "our DFT code", "known_error": "In our tests on over 100 crystals, our DFT code's and VASP's mean charges of an element differed by 0.01 e in the median, and by about 0.3 e at most, in perchlorates, where our DFT code's match a calculation with all the electrons."}, "notes": ["A Bader charge is not an oxidation state: in a salt it's usually smaller, and in an alloy it also counts how the atoms share the space.", "Our own script averages the atoms' charges, and gives any maximum of the density on a bond between two like atoms of a non-metal or metalloid to those atoms.", "Electrons between the atoms, as in an electride, count as an atom's unless the density has a maximum there."], "caution": "The crystal's structure or ground state is in some doubt; see the notes after the results.", "values": {"mean_charges_e": {"Ba": 1.06, "Rh": -0.82, "Zn": -0.24}, "mean_basin_volumes_Å3": {"Ba": 39.0, "Rh": 22.4, "Zn": 26.4}}, "structure": {"origin_choice": 2, "cell": {"a": 4.587, "c": 8.347}, "sites": [["Ba", "2c", 0.25, 0.25, 0.2753], ["Rh", "2a", 0.75, 0.25, 0], ["Zn", "2c", 0.25, 0.25, 0.8779]], "relaxed_in": "r²SCAN", "starting_structure": "a calculated one from the Alexandria database"}, "ground_state": {"method": "r²SCAN", "program": "our DFT code", "energy_above_hull_meV_per_atom": 34, "magnetic_order": "ferromagnetic", "kind_of_order_is_decided_in_this_method": false}, "notes_on_the_results": {"notes": ["The remaining notes are on the crystal's structure and ground state.", "The magnetic order is undecided, since a rougher run with opposed spins, which are slight within the atomic spheres, ended near or below parallel spins and wasn't followed up. DFT often gives a metal weak moments that the real one lacks, so this one's may not be real."]}, "run_times": {"this_property": ["Our DFT code, r²SCAN single point with Bader charges (6 atoms, 486 k-points, spin-polarised): 63 s on 4 vCPUs (AMD EPYC)."]}}